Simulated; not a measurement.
{"material": "amorphous Al₀.₈Sc₀.₂O₁.₅ on GaN", "family": "amorphous insulators on GaN and silicon carbide", "design": {"channel": "GaN", "host": "Al", "guest": "Sc", "share": 0.2, "nitrogen": 0}, "what": "one periodic stack of amorphous Al₀.₈Sc₀.₂O₁.₅ and GaN(0001), with two interfaces", "formula": "Al40Ga120Sc10H18N120O84", "method": "Quenched from the melt with the learned potential PET-MAD, and partly relaxed in r²SCAN with the channel's inner planes held. The barriers use this stack's line-up, HSE06 edges for the channel, and dielectric-dependent PBE0 edges for the vibrating glass. The channel is two mirrored halves, whose backs are capped with hydrogen and face each other across a gap.", "check_against_measurements": {"summary": "Barriers for holes were compared with 18 photoemission values from three groups, mostly of simple oxides on GaN. A change of insulator within one group's values was 0.63 eV off, against 1.03 eV for predicting no change, but among the metal oxides alone it was hardly better than predicting no change. Barriers for electrons failed the same check (1.6 eV off, no better than no change), and oxynitrides, the interface's own dipole and the other properties are unchecked.", "properties": {"barrier for holes": {"bar": "missed, with an error in a change of 0.63 eV, where 0.5 was allowed and predicting no change gives 1.03", "least_change_taken_as_resolved": "0.65 eV"}}, "failed": {"barrier for electrons": "an error in a change of 1.63 eV, against a bar of 0.50 and 1.60 for predicting no change"}}, "known_limit": "Against 12 measured cases on GaN and SiC, ten of this method's conduction edges were within about 0.8 eV, as often high as low. MgO's was about 3 eV too low, and that of an oxide of Al and Ti 1.5 eV too high. So a change in the barrier for electrons between insulators was no better than predicting none.", "caveats": ["By our own rule, a cell is partly crystallised if its cations' strongest Bragg peak is over half a perfect crystal's. Glassy ones have 0.15 to 0.4 of it, and some lie between.", "The hybrid's gaps of these glasses can miss those of real films by about 2 eV either way. Silica's is 9.9 eV against a measured 8.9 (Afanas'ev and Stesmans, 2000), and MgO's barriers on GaN are 2.3 eV for holes and 0.1 for electrons, against a measured 1.2 and 2.8 (Supardan and colleagues, 2019)."], "against_photoemission": "This very pair wasn't compared. In the check's Al₂O₃ on GaN, the insulator's conduction edge over the channel's valence edge is 0.13 eV above the median of 3 series of measurements (whose values span 0.8 eV), and the barrier for holes is within 0.1 eV of the median of 2 series of measurements (whose values span 0.8 eV). This design may miss by another amount.", "quench_ps": 13.8, "partly_crystallised": false, "strongest_bragg_peak_of_the_cations": 0.321, "barriers_ev": {"electrons": 3.253, "holes": 0.574}, "r2scan_gap_at_one_k_point_ev": 1.507, "largest_force_left_ev_angstrom": 0.05, "structure_from_learned_potential": {"lattice_angstrom": [[9.567, 5.524, 0.0], [-9.567, 5.524, 0.0], [0.0, 0.0, 45.983]], "sites_fractional": [["Ga", 0.0086, 0.5036, 0.6099], ["Ga", 0.1686, 0.8371, 0.6076], ["Ga", 0.0009, 0.9989, 0.6109], ["Ga", 0.1781, 0.3366, 0.6109], ["Ga", 0.3405, 0.671, 0.608], ["Ga", 0.3389, 0.1663, 0.6086], ["Ga", 0.5068, 0.5036, 0.6099], ["Ga", 0.6722, 0.8361, 0.6102], ["Ga", 0.5005, 0.9969, 0.6072], ["Ga", 0.6655, 0.3291, 0.6114], ["Ga", 0.8349, 0.6653, 0.6121], ["Ga", 0.8413, 0.1781, 0.612], ["N", 0.1714, 0.6695, 0.5953], ["N", 0.3362, 0.9997, 0.594], ["N", 0.1697, 0.1671, 0.5971], ["N", 0.339, 0.5026, 0.5962], ["N", 0.5072, 0.8344, 0.5947], ["N", 0.5049, 0.3352, 0.5959], ["N", 0.672, 0.6698, 0.5962], ["N", 0.8379, 0.0083, 0.5978], ["N", 0.6715, 0.1675, 0.5967], ["N", 0.8361, 0.4971, 0.5983], ["N", 0.998, 0.8314, 0.5958], ["N", 0.0105, 0.3371, 0.5968], ["Ga", 0.1671, 0.6669, 0.5531], ["Ga", 0.3335, 0.9998, 0.5524], ["Ga", 0.1666, 0.1665, 0.554], ["Ga", 0.3339, 0.4999, 0.5536], ["Ga", 0.5013, 0.8333, 0.5528], ["Ga", 0.501, 0.3337, 0.5536], ["Ga", 0.6676, 0.6672, 0.5539], ["Ga", 0.8339, 0.0015, 0.5545], ["Ga", 0.6681, 0.1675, 0.5539], ["Ga", 0.8335, 0.4998, 0.5546], ["Ga", 0.9989, 0.8327, 0.5536], ["Ga", 0.0014, 0.3336, 0.554], ["N", 0.0, 0.5, 0.5398], ["N", 0.1667, 0.8333, 0.5398], ["N", 0.0, 0.0, 0.5398], ["N", 0.1667, 0.3333, 0.5398], ["N", 0.3333, 0.6667, 0.5398], ["N", 0.3333, 0.1667, 0.5398], ["N", 0.5, 0.5, 0.5398], ["N", 0.6667, 0.8333, 0.5398], ["N", 0.5, 0.0, 0.5398], ["N", 0.6667, 0.3333, 0.5398], ["N", 0.8333, 0.6667, 0.5398], ["N", 0.8333, 0.1667, 0.5398], ["Ga", 0.0, 0.5, 0.4972], ["Ga", 0.1667, 0.8333, 0.4972], ["Ga", 0.0, 0.0, 0.4972], ["Ga", 0.1667, 0.3333, 0.4972], ["Ga", 0.3333, 0.6667, 0.4972], ["Ga", 0.3333, 0.1667, 0.4972], ["Ga", 0.5, 0.5, 0.4972], ["Ga", 0.6667, 0.8333, 0.4972], ["Ga", 0.5, 0.0, 0.4972], ["Ga", 0.6667, 0.3333, 0.4972], ["Ga", 0.8333, 0.6667, 0.4972], ["Ga", 0.8333, 0.1667, 0.4972], ["N", 0.1667, 0.6667, 0.4833], ["N", 0.3333, 1.0, 0.4833], ["N", 0.1667, 0.1667, 0.4833], ["N", 0.3333, 0.5, 0.4833], ["N", 0.5, 0.8333, 0.4833], ["N", 0.5, 0.3333, 0.4833], ["N", 0.6667, 0.6667, 0.4833], ["N", 0.8333, 1.0, 0.4833], ["N", 0.6667, 0.1667, 0.4833], ["N", 0.8333, 0.5, 0.4833], ["N", 0.0, 0.8333, 0.4833], ["N", 1.0, 0.3333, 0.4833], ["Ga", 0.1667, 0.6667, 0.4407], ["Ga", 0.3333, 1.0, 0.4407], ["Ga", 0.1667, 0.1667, 0.4407], ["Ga", 0.3333, 0.5, 0.4407], ["Ga", 0.5, 0.8333, 0.4407], ["Ga", 0.5, 0.3333, 0.4407], ["Ga", 0.6667, 0.6667, 0.4407], ["Ga", 0.8333, 1.0, 0.4407], ["Ga", 0.6667, 0.1667, 0.4407], ["Ga", 0.8333, 0.5, 0.4407], ["Ga", 0.0, 0.8333, 0.4407], ["Ga", 1.0, 0.3333, 0.4407], ["N", 0.0, 0.5, 0.4268], ["N", 0.1667, 0.8333, 0.4268], ["N", 0.0, 0.0, 0.4268], ["N", 0.1667, 0.3333, 0.4268], ["N", 0.3333, 0.6667, 0.4268], ["N", 0.3333, 0.1667, 0.4268], ["N", 0.5, 0.5, 0.4268], ["N", 0.6667, 0.8333, 0.4268], ["N", 0.5, 0.0, 0.4268], ["N", 0.6667, 0.3333, 0.4268], ["N", 0.8333, 0.6667, 0.4268], ["N", 0.8333, 0.1667, 0.4268], ["Ga", 0.0, 0.5, 0.3842], ["Ga", 0.1667, 0.8333, 0.3842], ["Ga", 0.0, 0.0, 0.3842], ["Ga", 0.1667, 0.3333, 0.3842], ["Ga", 0.3333, 0.6667, 0.3842], ["Ga", 0.3333, 0.1667, 0.3842], ["Ga", 0.5, 0.5, 0.3842], ["Ga", 0.6667, 0.8333, 0.3842], ["Ga", 0.5, 0.0, 0.3842], ["Ga", 0.6667, 0.3333, 0.3842], ["Ga", 0.8333, 0.6667, 0.3842], ["Ga", 0.8333, 0.1667, 0.3842], ["N", 0.1667, 0.6667, 0.3703], ["N", 0.3333, 1.0, 0.3703], ["N", 0.1667, 0.1667, 0.3703], ["N", 0.3333, 0.5, 0.3703], ["N", 0.5, 0.8333, 0.3703], ["N", 0.5, 0.3333, 0.3703], ["N", 0.6667, 0.6667, 0.3703], ["N", 0.8333, 1.0, 0.3703], ["N", 0.6667, 0.1667, 0.3703], ["N", 0.8333, 0.5, 0.3703], ["N", 0.0, 0.8333, 0.3703], ["N", 1.0, 0.3333, 0.3703], ["H", 0.3333, 1.0, 0.3481], ["H", 0.1667, 0.1667, 0.3481], ["H", 0.3333, 0.5, 0.3481], ["H", 0.5, 0.8333, 0.3481], ["H", 0.6667, 0.6667, 0.3481], ["H", 0.6667, 0.1667, 0.3481], ["H", 0.8333, 0.5, 0.3481], ["H", 0.0, 0.8333, 0.3481], ["H", 1.0, 0.3333, 0.3481], ["Ga", 0.9945, 0.4956, 0.9994], ["Ga", 0.1631, 0.8252, 0.9963], ["Ga", 0.0053, 0.004, 0.0013], ["Ga", 0.1713, 0.3322, 0.0004], ["Ga", 0.3316, 0.6671, 0.9997], ["Ga", 0.3354, 0.1637, 0.0013], ["Ga", 0.5019, 0.5042, 0.0021], ["Ga", 0.6727, 0.8373, 0.0015], ["Ga", 0.498, 0.9967, 0.9995], ["Ga", 0.661, 0.3256, 0.0004], ["Ga", 0.8325, 0.6647, 0.002], ["Ga", 0.8326, 0.1656, 0.0033], ["N", 0.1623, 0.6619, 0.0132], ["N", 0.3278, 0.9918, 0.0134], ["N", 0.1713, 0.168, 0.015], ["N", 0.333, 0.5018, 0.0144], ["N", 0.5016, 0.8317, 0.0132], ["N", 0.4998, 0.3347, 0.0139], ["N", 0.6696, 0.6694, 0.0153], ["N", 0.8379, 0.0018, 0.0154], ["N", 0.6629, 0.1607, 0.0154], ["N", 0.8286, 0.495, 0.0143], ["N", 0.0025, 0.8336, 0.0127], ["N", 0.0038, 0.3343, 0.0134], ["Ga", 0.166, 0.6665, 0.056], ["Ga", 0.332, 0.9979, 0.056], ["Ga", 0.1676, 0.1672, 0.057], ["Ga", 0.333, 0.5005, 0.0567], ["Ga", 0.5001, 0.8333, 0.0562], ["Ga", 0.5002, 0.3335, 0.0567], ["Ga", 0.6673, 0.6672, 0.0573], ["Ga", 0.8341, 0.0, 0.0574], ["Ga", 0.6654, 0.1655, 0.0572], ["Ga", 0.8327, 0.4989, 0.0567], ["Ga", 0.0017, 0.8338, 0.0561], ["Ga", 0.0014, 0.3345, 0.0565], ["N", 0.0, 0.5, 0.0704], ["N", 0.1667, 0.8333, 0.0704], ["N", 0.0, 0.0, 0.0704], ["N", 0.1667, 0.3333, 0.0704], ["N", 0.3333, 0.6667, 0.0704], ["N", 0.3333, 0.1667, 0.0704], ["N", 0.5, 0.5, 0.0704], ["N", 0.6667, 0.8333, 0.0704], ["N", 0.5, 0.0, 0.0704], ["N", 0.6667, 0.3333, 0.0704], ["N", 0.8333, 0.6667, 0.0704], ["N", 0.8333, 0.1667, 0.0704], ["Ga", 0.0, 0.5, 0.113], ["Ga", 0.1667, 0.8333, 0.113], ["Ga", 0.0, 0.0, 0.113], ["Ga", 0.1667, 0.3333, 0.113], ["Ga", 0.3333, 0.6667, 0.113], ["Ga", 0.3333, 0.1667, 0.113], ["Ga", 0.5, 0.5, 0.113], ["Ga", 0.6667, 0.8333, 0.113], ["Ga", 0.5, 0.0, 0.113], ["Ga", 0.6667, 0.3333, 0.113], ["Ga", 0.8333, 0.6667, 0.113], ["Ga", 0.8333, 0.1667, 0.113], ["N", 0.1667, 0.6667, 0.1269], ["N", 0.3333, 1.0, 0.1269], ["N", 0.1667, 0.1667, 0.1269], ["N", 0.3333, 0.5, 0.1269], ["N", 0.5, 0.8333, 0.1269], ["N", 0.5, 0.3333, 0.1269], ["N", 0.6667, 0.6667, 0.1269], ["N", 0.8333, 1.0, 0.1269], ["N", 0.6667, 0.1667, 0.1269], ["N", 0.8333, 0.5, 0.1269], ["N", 0.0, 0.8333, 0.1269], ["N", 1.0, 0.3333, 0.1269], ["Ga", 0.1667, 0.6667, 0.1694], ["Ga", 0.3333, 1.0, 0.1694], ["Ga", 0.1667, 0.1667, 0.1694], ["Ga", 0.3333, 0.5, 0.1694], ["Ga", 0.5, 0.8333, 0.1694], ["Ga", 0.5, 0.3333, 0.1694], ["Ga", 0.6667, 0.6667, 0.1694], ["Ga", 0.8333, 1.0, 0.1694], ["Ga", 0.6667, 0.1667, 0.1694], ["Ga", 0.8333, 0.5, 0.1694], ["Ga", 0.0, 0.8333, 0.1694], ["Ga", 1.0, 0.3333, 0.1694], ["N", 0.0, 0.5, 0.1834], ["N", 0.1667, 0.8333, 0.1834], ["N", 0.0, 0.0, 0.1834], ["N", 0.1667, 0.3333, 0.1834], ["N", 0.3333, 0.6667, 0.1834], ["N", 0.3333, 0.1667, 0.1834], ["N", 0.5, 0.5, 0.1834], ["N", 0.6667, 0.8333, 0.1834], ["N", 0.5, 0.0, 0.1834], ["N", 0.6667, 0.3333, 0.1834], ["N", 0.8333, 0.6667, 0.1834], ["N", 0.8333, 0.1667, 0.1834], ["Ga", 0.0, 0.5, 0.2259], ["Ga", 0.1667, 0.8333, 0.2259], ["Ga", 0.0, 0.0, 0.2259], ["Ga", 0.1667, 0.3333, 0.2259], ["Ga", 0.3333, 0.6667, 0.2259], ["Ga", 0.3333, 0.1667, 0.2259], ["Ga", 0.5, 0.5, 0.2259], ["Ga", 0.6667, 0.8333, 0.2259], ["Ga", 0.5, 0.0, 0.2259], ["Ga", 0.6667, 0.3333, 0.2259], ["Ga", 0.8333, 0.6667, 0.2259], ["Ga", 0.8333, 0.1667, 0.2259], ["N", 0.1667, 0.6667, 0.2398], ["N", 0.3333, 1.0, 0.2398], ["N", 0.1667, 0.1667, 0.2398], ["N", 0.3333, 0.5, 0.2398], ["N", 0.5, 0.8333, 0.2398], ["N", 0.5, 0.3333, 0.2398], ["N", 0.6667, 0.6667, 0.2398], ["N", 0.8333, 1.0, 0.2398], ["N", 0.6667, 0.1667, 0.2398], ["N", 0.8333, 0.5, 0.2398], ["N", 0.0, 0.8333, 0.2398], ["N", 1.0, 0.3333, 0.2398], ["H", 0.3333, 1.0, 0.262], ["H", 0.1667, 0.1667, 0.262], ["H", 0.3333, 0.5, 0.262], ["H", 0.5, 0.8333, 0.262], ["H", 0.6667, 0.6667, 0.262], ["H", 0.6667, 0.1667, 0.262], ["H", 0.8333, 0.5, 0.262], ["H", 0.0, 0.8333, 0.262], ["H", 1.0, 0.3333, 0.262], ["O", 0.3295, 0.5902, 0.8615], ["O", 0.4083, 0.6698, 0.8103], ["O", 0.614, 0.8233, 0.7603], ["O", 0.6718, 0.0309, 0.8109], ["O", 0.6624, 0.0807, 0.7461], ["O", 0.9043, 0.513, 0.8067], ["Al", 0.0504, 0.3718, 0.6666], ["O", 0.1361, 0.7663, 0.9563], ["O", 0.6469, 0.6723, 0.9115], ["O", 0.0061, 0.8602, 0.7024], ["Al", 0.6836, 0.6869, 0.9475], ["O", 0.0439, 0.9683, 0.7522], ["O", 0.8507, 0.9612, 0.8389], ["O", 0.6373, 0.2917, 0.6523], ["Al", 0.2346, 0.7614, 0.7684], ["Al", 0.7118, 0.0362, 0.7112], ["Al", 0.3057, 0.9694, 0.8259], ["O", 0.2488, 0.8953, 0.7428], ["Al", 0.192, 0.6973, 0.6611], ["O", 0.1622, 0.8268, 0.6477], ["O", 0.5152, 0.5604, 0.9632], ["O", 0.3569, 0.4993, 0.9103], ["Al", 0.0709, 0.8365, 0.7368], ["O", 0.8034, 0.6463, 0.6516], ["O", 0.3506, 0.8654, 0.8487], ["Al", 0.4477, 0.2484, 0.7761], ["O", 0.9233, 0.7944, 0.8026], ["Al", 0.3456, 0.5148, 0.947], ["O", 0.6065, 0.0583, 0.8724], ["O", 0.5474, 0.8671, 0.7023], ["O", 0.1029, 0.4199, 0.7043], ["O", 0.7221, 0.3763, 0.8642], ["Al", 0.343, 0.8294, 0.9364], ["O", 0.9179, 0.3676, 0.7557], ["O", 0.3541, 0.056, 0.6964], ["O", 0.7292, 0.8573, 0.9618], ["O", 0.4942, 0.5661, 0.7613], ["Sc", 0.9009, 0.4089, 0.8442], ["O", 0.3116, 0.6569, 0.7464], ["O", 0.3458, 0.9738, 0.9147], ["O", 0.8322, 0.1644, 0.9629], ["Al", 0.4572, 0.1271, 0.9389], ["Al", 0.817, 0.7893, 0.8293], ["O", 0.3026, 0.2286, 0.754], ["O", 0.6087, 0.1157, 0.6921], ["Al", 0.9874, 0.6971, 0.8759], ["O", 0.6431, 0.6582, 0.8153], ["O", 0.6914, 0.6549, 0.702], ["Al", 0.4786, 0.1191, 0.6664], ["Sc", 0.6891, 0.5373, 0.882], ["Al", 0.1328, 0.1358, 0.7681], ["O", 0.2119, 0.1446, 0.9091], ["O", 0.8522, 0.2169, 0.7048], ["O", 0.4319, 0.7854, 0.9082], ["O", 0.0063, 0.3418, 0.8155], ["Al", 0.47, 0.8869, 0.8757], ["Al", 0.2453, 0.4189, 0.8784], ["O", 0.2245, 0.2929, 0.8518], ["O", 0.4929, 0.9824, 0.6474], ["O", 0.8236, 0.6609, 0.9612], ["O", 0.2174, 0.7114, 0.6974], ["Sc", 0.2368, 0.6665, 0.832], ["Al", 0.2403, 0.0241, 0.89], ["Al", 0.5725, 0.5166, 0.789], ["Al", 0.4943, 0.6591, 0.8924], ["Al", 0.9962, 0.6962, 0.7962], ["Al", 0.2521, 0.5894, 0.7123], ["O", 0.2936, 0.0845, 0.8529], ["O", 0.4441, 0.3495, 0.6962], ["Al", 0.5019, 0.6478, 0.8379], ["O", 0.3515, 0.7065, 0.6482], ["O", 0.9922, 0.9719, 0.6503], ["O", 0.3772, 0.114, 0.8023], ["O", 0.1652, 0.5974, 0.7902], ["O", 0.1939, 0.3553, 0.6532], ["Al", 0.8015, 0.2987, 0.947], ["O", 0.0286, 0.1822, 0.7453], ["O", 0.1052, 0.8596, 0.8852], ["O", 0.3241, 0.66, 0.9589], ["O", 0.4367, 0.3642, 0.8065], ["O", 0.461, 0.9775, 0.9601], ["Al", 0.6112, 0.9671, 0.7771], ["Al", 0.0033, 0.0327, 0.7199], ["Al", 0.3458, 0.1976, 0.7177], ["O", 0.2229, 0.3418, 0.9606], ["O", 0.333, 0.1563, 0.9611], ["O", 0.3423, 0.1354, 0.6472], ["Al", 0.3619, 0.4241, 0.6746], ["O", 0.6412, 0.2702, 0.9619], ["Al", 0.9147, 0.2126, 0.8945], ["O", 0.0626, 0.525, 0.65], ["O", 0.8296, 0.9666, 0.7067], ["O", 0.3844, 0.5631, 0.6976], ["O", 0.5356, 0.2387, 0.9093], ["Al", 0.6523, 0.226, 0.8864], ["O", 0.7536, 0.4007, 0.7024], ["O", 0.023, 0.0556, 0.9619], ["O", 0.1423, 0.1509, 0.8053], ["O", 0.4996, 0.4883, 0.6493], ["O", 0.4247, 0.8778, 0.7745], ["O", 0.8001, 0.2666, 0.9104], ["Sc", 0.4419, 0.9859, 0.7287], ["Sc", 0.6531, 0.4865, 0.6784], ["Al", 0.5126, 0.8436, 0.6639], ["O", 0.1819, 0.8141, 0.8067], ["Al", 0.1927, 0.173, 0.9442], ["O", 0.0509, 0.5974, 0.8572], ["Al", 0.984, 0.2986, 0.7303], ["O", 0.8365, 0.6881, 0.8586], ["O", 0.5301, 0.551, 0.8658], ["Al", 0.3045, 0.2207, 0.8275], ["Sc", 0.7077, 0.3162, 0.7428], ["O", 0.0774, 0.3557, 0.8908], ["O", 0.5762, 0.813, 0.861], ["Sc", 0.0227, 0.1847, 0.8338], ["O", 0.6282, 0.4048, 0.7709], ["Al", 0.442, 0.6915, 0.7735], ["Al", 0.9598, 0.6368, 0.9429], ["Sc", 0.164, 0.9923, 0.6718], ["Al", 0.7574, 0.2698, 0.679], ["O", 0.8762, 0.2568, 0.6514], ["Al", 0.7177, 0.0095, 0.8458], ["O", 0.8938, 0.6024, 0.908], ["O", 0.4916, 0.1839, 0.7421], ["Sc", 0.5628, 0.6902, 0.7243], ["O", 0.1688, 0.1361, 0.7017], ["O", 0.6611, 0.8387, 0.6507], ["O", 0.8788, 0.0596, 0.9112], ["O", 0.8584, 0.1868, 0.8578], ["Al", 0.0023, 0.4492, 0.7878], ["O", 0.9361, 0.4724, 0.9595], ["Al", 0.8585, 0.0273, 0.9468], ["Sc", 0.826, 0.8173, 0.6755], ["O", 0.0322, 0.691, 0.7587]]}, "structure_after_r2scan": {"lattice_angstrom": [[9.567, 5.524, 0.0], [-9.567, 5.524, 0.0], [0.0, 0.0, 45.983]], "sites_fractional": [["Ga", 0.0053, 0.5031, 0.6098], ["Ga", 0.1658, 0.8369, 0.6076], ["Ga", 0.9974, 0.9981, 0.6108], ["Ga", 0.1743, 0.3364, 0.6111], ["Ga", 0.3373, 0.6707, 0.6081], ["Ga", 0.3355, 0.1659, 0.6087], ["Ga", 0.5031, 0.503, 0.6102], ["Ga", 0.6685, 0.8358, 0.6103], ["Ga", 0.4975, 0.9968, 0.6075], ["Ga", 0.6621, 0.3286, 0.6117], ["Ga", 0.8313, 0.6649, 0.6123], ["Ga", 0.8376, 0.178, 0.6121], ["N", 0.1686, 0.6691, 0.5951], ["N", 0.3336, 0.9996, 0.594], ["N", 0.1667, 0.1671, 0.5971], ["N", 0.3355, 0.5022, 0.5963], ["N", 0.5039, 0.8343, 0.5946], ["N", 0.5021, 0.3351, 0.596], ["N", 0.6685, 0.6694, 0.5962], ["N", 0.8346, 0.0079, 0.5978], ["N", 0.6683, 0.1673, 0.5967], ["N", 0.833, 0.4966, 0.5983], ["N", 0.9951, 0.8308, 0.5957], ["N", 0.0073, 0.3367, 0.5967], ["Ga", 0.1669, 0.667, 0.5532], ["Ga", 0.3333, 0.9999, 0.5526], ["Ga", 0.1663, 0.1667, 0.5542], ["Ga", 0.3336, 0.4999, 0.5538], ["Ga", 0.501, 0.8334, 0.553], ["Ga", 0.5008, 0.3338, 0.5539], ["Ga", 0.6672, 0.6672, 0.5541], ["Ga", 0.8335, 0.0015, 0.5547], ["Ga", 0.6677, 0.1674, 0.5541], ["Ga", 0.833, 0.4998, 0.5548], ["Ga", 0.9984, 0.8325, 0.5538], ["Ga", 0.0012, 0.3335, 0.5541], ["N", 0.0, 0.5, 0.5398], ["N", 0.1667, 0.8333, 0.5398], ["N", 0.0, 0.0, 0.5398], ["N", 0.1667, 0.3333, 0.5398], ["N", 0.3333, 0.6667, 0.5398], ["N", 0.3333, 0.1667, 0.5398], ["N", 0.5, 0.5, 0.5398], ["N", 0.6667, 0.8333, 0.5398], ["N", 0.5, 0.0, 0.5398], ["N", 0.6667, 0.3333, 0.5398], ["N", 0.8333, 0.6667, 0.5398], ["N", 0.8333, 0.1667, 0.5398], ["Ga", 0.0, 0.5, 0.4972], ["Ga", 0.1667, 0.8333, 0.4972], ["Ga", 0.0, 0.0, 0.4972], ["Ga", 0.1667, 0.3333, 0.4972], ["Ga", 0.3333, 0.6667, 0.4972], ["Ga", 0.3333, 0.1667, 0.4972], ["Ga", 0.5, 0.5, 0.4972], ["Ga", 0.6667, 0.8333, 0.4972], ["Ga", 0.5, 0.0, 0.4972], ["Ga", 0.6667, 0.3333, 0.4972], ["Ga", 0.8333, 0.6667, 0.4972], ["Ga", 0.8333, 0.1667, 0.4972], ["N", 0.1667, 0.6667, 0.4833], ["N", 0.3333, 1.0, 0.4833], ["N", 0.1667, 0.1667, 0.4833], ["N", 0.3333, 0.5, 0.4833], ["N", 0.5, 0.8333, 0.4833], ["N", 0.5, 0.3333, 0.4833], ["N", 0.6667, 0.6667, 0.4833], ["N", 0.8333, 1.0, 0.4833], ["N", 0.6667, 0.1667, 0.4833], ["N", 0.8333, 0.5, 0.4833], ["N", 0.0, 0.8333, 0.4833], ["N", 1.0, 0.3333, 0.4833], ["Ga", 0.1667, 0.6667, 0.4407], ["Ga", 0.3333, 1.0, 0.4407], ["Ga", 0.1667, 0.1667, 0.4407], ["Ga", 0.3333, 0.5, 0.4407], ["Ga", 0.5, 0.8333, 0.4407], ["Ga", 0.5, 0.3333, 0.4407], ["Ga", 0.6667, 0.6667, 0.4407], ["Ga", 0.8333, 1.0, 0.4407], ["Ga", 0.6667, 0.1667, 0.4407], ["Ga", 0.8333, 0.5, 0.4407], ["Ga", 0.0, 0.8333, 0.4407], ["Ga", 1.0, 0.3333, 0.4407], ["N", 0.0, 0.5, 0.4268], ["N", 0.1667, 0.8333, 0.4268], ["N", 0.0, 0.0, 0.4268], ["N", 0.1667, 0.3333, 0.4268], ["N", 0.3333, 0.6667, 0.4268], ["N", 0.3333, 0.1667, 0.4268], ["N", 0.5, 0.5, 0.4268], ["N", 0.6667, 0.8333, 0.4268], ["N", 0.5, 0.0, 0.4268], ["N", 0.6667, 0.3333, 0.4268], ["N", 0.8333, 0.6667, 0.4268], ["N", 0.8333, 0.1667, 0.4268], ["Ga", 0.0, 0.5, 0.3842], ["Ga", 0.1667, 0.8333, 0.3842], ["Ga", 0.0, 0.0, 0.3842], ["Ga", 0.1667, 0.3333, 0.3842], ["Ga", 0.3333, 0.6667, 0.3842], ["Ga", 0.3333, 0.1667, 0.3842], ["Ga", 0.5, 0.5, 0.3842], ["Ga", 0.6667, 0.8333, 0.3842], ["Ga", 0.5, 0.0, 0.3842], ["Ga", 0.6667, 0.3333, 0.3842], ["Ga", 0.8333, 0.6667, 0.3842], ["Ga", 0.8333, 0.1667, 0.3842], ["N", 0.1667, 0.6667, 0.3703], ["N", 0.3333, 1.0, 0.3703], ["N", 0.1667, 0.1667, 0.3703], ["N", 0.3333, 0.5, 0.3703], ["N", 0.5, 0.8333, 0.3703], ["N", 0.5, 0.3333, 0.3703], ["N", 0.6667, 0.6667, 0.3703], ["N", 0.8333, 1.0, 0.3703], ["N", 0.6667, 0.1667, 0.3703], ["N", 0.8333, 0.5, 0.3703], ["N", 0.0, 0.8333, 0.3703], ["N", 1.0, 0.3333, 0.3703], ["H", 0.3333, 1.0, 0.3481], ["H", 0.1667, 0.1667, 0.3481], ["H", 0.3333, 0.5, 0.3481], ["H", 0.5, 0.8333, 0.3481], ["H", 0.6667, 0.6667, 0.3481], ["H", 0.6667, 0.1667, 0.3481], ["H", 0.8333, 0.5, 0.3481], ["H", 0.0, 0.8333, 0.3481], ["H", 1.0, 0.3333, 0.3481], ["Ga", 0.993, 0.4958, 0.9988], ["Ga", 0.1618, 0.8252, 0.9959], ["Ga", 0.0026, 0.004, 0.0007], ["Ga", 0.1694, 0.3323, 0.0004], ["Ga", 0.3298, 0.6663, 0.9997], ["Ga", 0.3327, 0.1634, 0.001], ["Ga", 0.5, 0.5039, 0.0017], ["Ga", 0.6705, 0.837, 0.0012], ["Ga", 0.4956, 0.9972, 0.9987], ["Ga", 0.6597, 0.3265, 0.0003], ["Ga", 0.8306, 0.6647, 0.0015], ["Ga", 0.8303, 0.1655, 0.0027], ["N", 0.1606, 0.6622, 0.0131], ["N", 0.3263, 0.9921, 0.0134], ["N", 0.1687, 0.1675, 0.0149], ["N", 0.3317, 0.5014, 0.0145], ["N", 0.5, 0.8324, 0.0129], ["N", 0.4976, 0.3344, 0.0138], ["N", 0.6679, 0.6693, 0.0151], ["N", 0.8358, 0.0017, 0.0152], ["N", 0.6609, 0.1603, 0.0151], ["N", 0.8279, 0.496, 0.0142], ["N", 0.0012, 0.8339, 0.0123], ["N", 0.0018, 0.3344, 0.0132], ["Ga", 0.1656, 0.6664, 0.0558], ["Ga", 0.3319, 0.998, 0.0558], ["Ga", 0.1672, 0.1671, 0.0569], ["Ga", 0.3329, 0.5005, 0.0566], ["Ga", 0.4999, 0.8337, 0.0559], ["Ga", 0.4999, 0.3335, 0.0564], ["Ga", 0.6671, 0.6672, 0.0571], ["Ga", 0.8339, 0.0001, 0.0572], ["Ga", 0.665, 0.1652, 0.0569], ["Ga", 0.8326, 0.4991, 0.0565], ["Ga", 0.0015, 0.8339, 0.0557], ["Ga", 0.0011, 0.3345, 0.0562], ["N", 0.0, 0.5, 0.0704], ["N", 0.1667, 0.8333, 0.0704], ["N", 0.0, 0.0, 0.0704], ["N", 0.1667, 0.3333, 0.0704], ["N", 0.3333, 0.6667, 0.0704], ["N", 0.3333, 0.1667, 0.0704], ["N", 0.5, 0.5, 0.0704], ["N", 0.6667, 0.8333, 0.0704], ["N", 0.5, 0.0, 0.0704], ["N", 0.6667, 0.3333, 0.0704], ["N", 0.8333, 0.6667, 0.0704], ["N", 0.8333, 0.1667, 0.0704], ["Ga", 0.0, 0.5, 0.113], ["Ga", 0.1667, 0.8333, 0.113], ["Ga", 0.0, 0.0, 0.113], ["Ga", 0.1667, 0.3333, 0.113], ["Ga", 0.3333, 0.6667, 0.113], ["Ga", 0.3333, 0.1667, 0.113], ["Ga", 0.5, 0.5, 0.113], ["Ga", 0.6667, 0.8333, 0.113], ["Ga", 0.5, 0.0, 0.113], ["Ga", 0.6667, 0.3333, 0.113], ["Ga", 0.8333, 0.6667, 0.113], ["Ga", 0.8333, 0.1667, 0.113], ["N", 0.1667, 0.6667, 0.1269], ["N", 0.3333, 1.0, 0.1269], ["N", 0.1667, 0.1667, 0.1269], ["N", 0.3333, 0.5, 0.1269], ["N", 0.5, 0.8333, 0.1269], ["N", 0.5, 0.3333, 0.1269], ["N", 0.6667, 0.6667, 0.1269], ["N", 0.8333, 1.0, 0.1269], ["N", 0.6667, 0.1667, 0.1269], ["N", 0.8333, 0.5, 0.1269], ["N", 0.0, 0.8333, 0.1269], ["N", 1.0, 0.3333, 0.1269], ["Ga", 0.1667, 0.6667, 0.1694], ["Ga", 0.3333, 1.0, 0.1694], ["Ga", 0.1667, 0.1667, 0.1694], ["Ga", 0.3333, 0.5, 0.1694], ["Ga", 0.5, 0.8333, 0.1694], ["Ga", 0.5, 0.3333, 0.1694], ["Ga", 0.6667, 0.6667, 0.1694], ["Ga", 0.8333, 1.0, 0.1694], ["Ga", 0.6667, 0.1667, 0.1694], ["Ga", 0.8333, 0.5, 0.1694], ["Ga", 0.0, 0.8333, 0.1694], ["Ga", 1.0, 0.3333, 0.1694], ["N", 0.0, 0.5, 0.1834], ["N", 0.1667, 0.8333, 0.1834], ["N", 0.0, 0.0, 0.1834], ["N", 0.1667, 0.3333, 0.1834], ["N", 0.3333, 0.6667, 0.1834], ["N", 0.3333, 0.1667, 0.1834], ["N", 0.5, 0.5, 0.1834], ["N", 0.6667, 0.8333, 0.1834], ["N", 0.5, 0.0, 0.1834], ["N", 0.6667, 0.3333, 0.1834], ["N", 0.8333, 0.6667, 0.1834], ["N", 0.8333, 0.1667, 0.1834], ["Ga", 0.0, 0.5, 0.2259], ["Ga", 0.1667, 0.8333, 0.2259], ["Ga", 0.0, 0.0, 0.2259], ["Ga", 0.1667, 0.3333, 0.2259], ["Ga", 0.3333, 0.6667, 0.2259], ["Ga", 0.3333, 0.1667, 0.2259], ["Ga", 0.5, 0.5, 0.2259], ["Ga", 0.6667, 0.8333, 0.2259], ["Ga", 0.5, 0.0, 0.2259], ["Ga", 0.6667, 0.3333, 0.2259], ["Ga", 0.8333, 0.6667, 0.2259], ["Ga", 0.8333, 0.1667, 0.2259], ["N", 0.1667, 0.6667, 0.2398], ["N", 0.3333, 1.0, 0.2398], ["N", 0.1667, 0.1667, 0.2398], ["N", 0.3333, 0.5, 0.2398], ["N", 0.5, 0.8333, 0.2398], ["N", 0.5, 0.3333, 0.2398], ["N", 0.6667, 0.6667, 0.2398], ["N", 0.8333, 1.0, 0.2398], ["N", 0.6667, 0.1667, 0.2398], ["N", 0.8333, 0.5, 0.2398], ["N", 0.0, 0.8333, 0.2398], ["N", 1.0, 0.3333, 0.2398], ["H", 0.3333, 1.0, 0.262], ["H", 0.1667, 0.1667, 0.262], ["H", 0.3333, 0.5, 0.262], ["H", 0.5, 0.8333, 0.262], ["H", 0.6667, 0.6667, 0.262], ["H", 0.6667, 0.1667, 0.262], ["H", 0.8333, 0.5, 0.262], ["H", 0.0, 0.8333, 0.262], ["H", 1.0, 0.3333, 0.262], ["O", 0.3085, 0.5816, 0.861], ["O", 0.3923, 0.6692, 0.8104], ["O", 0.6007, 0.8251, 0.7607], ["O", 0.6554, 0.0289, 0.812], ["O", 0.6505, 0.0815, 0.7467], ["O", 0.8858, 0.5103, 0.8059], ["Al", 0.0418, 0.3711, 0.6669], ["O", 0.1336, 0.7642, 0.9554], ["O", 0.6364, 0.6718, 0.9112], ["O", 0.9952, 0.8585, 0.7022], ["Al", 0.6789, 0.6864, 0.9469], ["O", 0.0304, 0.968, 0.7519], ["O", 0.8318, 0.9565, 0.8395], ["O", 0.6292, 0.2898, 0.6523], ["Al", 0.2196, 0.7603, 0.7688], ["Al", 0.7007, 0.0351, 0.7121], ["Al", 0.2878, 0.9654, 0.826], ["O", 0.2331, 0.8913, 0.7425], ["Al", 0.1865, 0.6966, 0.6611], ["O", 0.1568, 0.8256, 0.6474], ["O", 0.5113, 0.5584, 0.9629], ["O", 0.3471, 0.4977, 0.9102], ["Al", 0.0557, 0.8348, 0.7371], ["O", 0.7941, 0.644, 0.6514], ["O", 0.3329, 0.8618, 0.8488], ["Al", 0.4309, 0.2455, 0.7767], ["O", 0.9024, 0.7908, 0.8025], ["Al", 0.3408, 0.5135, 0.9469], ["O", 0.5909, 0.0533, 0.8731], ["O", 0.5386, 0.8657, 0.7025], ["O", 0.0924, 0.421, 0.7044], ["O", 0.7022, 0.3694, 0.8638], ["Al", 0.3252, 0.824, 0.9364], ["O", 0.9033, 0.3676, 0.7551], ["O", 0.3435, 0.0542, 0.6966], ["O", 0.7234, 0.856, 0.9614], ["O", 0.482, 0.566, 0.7616], ["Sc", 0.8788, 0.4038, 0.8431], ["O", 0.2996, 0.6568, 0.7469], ["O", 0.3306, 0.9685, 0.9138], ["O", 0.8264, 0.1638, 0.9624], ["Al", 0.44, 0.1191, 0.9379], ["Al", 0.7979, 0.7846, 0.8297], ["O", 0.2879, 0.2266, 0.754], ["O", 0.5979, 0.1144, 0.6926], ["Al", 0.9688, 0.6901, 0.8761], ["O", 0.6242, 0.6539, 0.8158], ["O", 0.6797, 0.6542, 0.7017], ["Al", 0.4695, 0.117, 0.667], ["Sc", 0.67, 0.53, 0.8817], ["Al", 0.1179, 0.1346, 0.768], ["O", 0.2009, 0.141, 0.9092], ["O", 0.8426, 0.2144, 0.7045], ["O", 0.413, 0.7796, 0.9084], ["O", 0.9863, 0.3374, 0.8148], ["Al", 0.4507, 0.8832, 0.8762], ["Al", 0.2296, 0.4141, 0.879], ["O", 0.2021, 0.2867, 0.8519], ["O", 0.487, 0.9821, 0.6475], ["O", 0.8206, 0.6625, 0.9607], ["O", 0.2124, 0.7121, 0.6972], ["Sc", 0.2189, 0.6617, 0.832], ["Al", 0.2208, 0.0164, 0.89], ["Al", 0.5535, 0.5123, 0.7898], ["Al", 0.4827, 0.6588, 0.8926], ["Al", 0.9774, 0.6945, 0.7962], ["Al", 0.2433, 0.5892, 0.7127], ["O", 0.2709, 0.0767, 0.853], ["O", 0.4337, 0.3468, 0.6962], ["Al", 0.4815, 0.6423, 0.8383], ["O", 0.3461, 0.7064, 0.6479], ["O", 0.9843, 0.9687, 0.65], ["O", 0.3591, 0.1106, 0.8027], ["O", 0.1484, 0.595, 0.7901], ["O", 0.186, 0.3551, 0.6533], ["Al", 0.7948, 0.2986, 0.9467], ["O", 0.0169, 0.1829, 0.7448], ["O", 0.0838, 0.852, 0.8865], ["O", 0.3175, 0.6558, 0.9593], ["O", 0.4158, 0.3601, 0.8068], ["O", 0.4476, 0.9743, 0.9596], ["Al", 0.5969, 0.9673, 0.778], ["Al", 0.9919, 0.0339, 0.7197], ["Al", 0.334, 0.1957, 0.7181], ["O", 0.2187, 0.341, 0.9607], ["O", 0.3219, 0.1512, 0.9609], ["O", 0.3344, 0.1325, 0.6472], ["Al", 0.3534, 0.4239, 0.6751], ["O", 0.6376, 0.2725, 0.9621], ["Al", 0.9025, 0.2103, 0.8949], ["O", 0.0576, 0.5247, 0.6497], ["O", 0.8179, 0.9648, 0.7067], ["O", 0.3753, 0.5629, 0.6978], ["O", 0.5234, 0.2366, 0.9098], ["Al", 0.6382, 0.2222, 0.8868], ["O", 0.7404, 0.3971, 0.7029], ["O", 0.0157, 0.0555, 0.9614], ["O", 0.1233, 0.1463, 0.8053], ["O", 0.4897, 0.4863, 0.6494], ["O", 0.4104, 0.8791, 0.7747], ["O", 0.7871, 0.2639, 0.9102], ["Sc", 0.4286, 0.9833, 0.7296], ["Sc", 0.6437, 0.4851, 0.6789], ["Al", 0.5058, 0.8429, 0.6643], ["O", 0.1639, 0.8113, 0.8066], ["Al", 0.1847, 0.1729, 0.9441], ["O", 0.0307, 0.5913, 0.8566], ["Al", 0.9721, 0.2998, 0.7303], ["O", 0.819, 0.682, 0.8585], ["O", 0.5127, 0.5463, 0.866], ["Al", 0.2841, 0.2155, 0.8278], ["Sc", 0.6918, 0.3145, 0.7437], ["O", 0.067, 0.3507, 0.8943], ["O", 0.556, 0.8068, 0.8618], ["Sc", 0.0023, 0.1792, 0.8331], ["O", 0.6105, 0.4011, 0.7719], ["Al", 0.43, 0.6916, 0.7739], ["Al", 0.9533, 0.6342, 0.9421], ["Sc", 0.1552, 0.9896, 0.6723], ["Al", 0.7472, 0.2678, 0.6795], ["O", 0.8683, 0.2575, 0.6511], ["Al", 0.7009, 0.0064, 0.8469], ["O", 0.8786, 0.5936, 0.908], ["O", 0.4763, 0.1814, 0.7424], ["Sc", 0.5538, 0.691, 0.7249], ["O", 0.1576, 0.1338, 0.7014], ["O", 0.6539, 0.8384, 0.6505], ["O", 0.8621, 0.0533, 0.9104], ["O", 0.8448, 0.1874, 0.8583], ["Al", 0.9856, 0.4478, 0.7875], ["O", 0.9321, 0.4722, 0.9592], ["Al", 0.8509, 0.0259, 0.9462], ["Sc", 0.8169, 0.8159, 0.6757], ["O", 0.014, 0.6889, 0.7587]]}, "definitions": "The barrier for holes is the channel's valence edge less the insulator's, and that for electrons is the insulator's conduction edge less the channel's. By our own rule, the glass's valence edge passes over one filled level for every 20 anions, which in oxides usually puts it 0.2 to 0.7 eV under the highest, and with nitrogen can put it further. Its conduction edge passes over up to as many empty levels that are spread over fewer than ten atoms.", "run_times": ["r²SCAN and HSE06 on the channel's crystal (4 atoms): 11 s on 16 vCPUs (Intel Xeon).", "melt, quench and vibrations of the glass with PET-MAD, 6 runs (125 atoms): 2,991 to 3,122 s each on 4 vCPUs (AMD EPYC).", "r²SCAN relaxation of the glass in the DFT code, 6 runs (125 atoms): 108 to 453 s each on 16 vCPUs (AMD EPYC, Intel Xeon).", "levels of the glass in the DFT code, once with HSE06 and twice with dielectric-dependent PBE0, 6 runs (125 atoms): 178 to 411 s each on 16 vCPUs (AMD EPYC, Intel Xeon).", "melt and quench of the insulator on the channel with PET-MAD, 10 runs (302 atoms): 1,037 to 1,952 s each on 16 vCPUs (AMD EPYC, Intel Xeon).", "r²SCAN relaxation of the stack in the DFT code, 10 runs (392 atoms): 285 to 1,495 s each on 16 vCPUs (AMD EPYC, Intel Xeon)."]}